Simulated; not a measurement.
{"formula": "Sr4RhO6", "space_group": "R-3c", "property": "infrared spectrum", "method": {"name": "PBEsol+U (U = 3.5 eV on Rh), from the harmonic vibrations at Γ and the Born charges", "program": "dft", "known_error": "In our tests of r²SCAN on 200 measured infrared and Raman lines of 41 crystals, half of the frequencies were within 1.6% and nine in ten within 7%, soft ones worst, but no intensity was compared with a measurement; none of those tests was on a magnet or was in PBEsol+U."}, "notes": ["Those differ slightly, which adds to the error of any difference between the runs, and can by itself fail a check.", "By symmetry, the optical modes are 4A1g + 10Eg, seen in Raman spectra alone; 6A2u + 11Eu, seen in infrared spectra alone; and 5A1u + 6A2g, seen in neither.", "Only a few kinds of bond are examined in naming a mode's motion, so it may also stretch others.", "The magnetic order has less symmetry than the atoms, and the modes are averaged over its domains, so any splitting that it causes is left out.", "The lines are at their harmonic, transverse frequencies. Stability away from Γ wasn't calculated. Intensities are areas, averaged over directions and for a mole of the formula as it's written. A relative one has the largest as 100, and is null where symmetry forbids the line. Brackets give the direction of the field that is absorbed. Only the main shares of the kinetic energy are given.", "The remaining notes are on the crystal's structure and ground state.", "r²SCAN can choose the wrong magnetic order, or give one to a crystal that really has none."], "caution": "The crystal's structure or ground state is in some doubt; see the notes after the results.", "structure": {"cell": {"a": 9.725, "c": 11.852}, "sites": [["Sr", "6a", 0, 0, 0.25], ["Sr", "18e", 0.3677, 0, 0.25], ["Rh", "6b", 0, 0, 0], ["O", "36f", 0.0267, 0.1842, 0.4009]], "relaxed_in": "r²SCAN", "starting_structure": "a calculated one from the Materials Project"}, "values": {"infrared_active_lines": 17, "strongest_line_cm-1": null}, "ground_state": {"method": "r²SCAN", "program": "dft", "energy_above_hull_meV_per_atom": 0, "magnetic_order": "ferromagnetic", "kind_of_order_is_decided_in_this_method": false}, "notes_on_the_results": {"notes": ["In r²SCAN the gap is under 0.3 eV, so the crystal was relaxed again in PBEsol+U, with a U of 3.5 eV on Rh. These results are for that crystal, and the structure that is given is the one from which it began. The new cell is 2.2% smaller, and its gap on the k-mesh is 0.27 eV. In PBEsol+U the least direct gap is only 0.27 eV, under our limit of 0.3 eV, below which the response to a field may not be converged. So the spectrum's numbers are only as calculated, and none but the number of lines counts as a value.", "The Born charges, as means over directions and each element's atoms, are 2.59 for Sr, 3.21 for Rh and −2.26 for O. A line's dipole needn't follow from the mean Born charges, since their principal values run from 1.62 to 4.11 for Sr and from −3.35 to −1.70 for O.", "The remaining notes are on the crystal's structure and ground state.", "The magnetic order is undecided, since the lowest states are too close to rank with confidence.", "A distortion to a lower symmetry strains the crystal by up to 0.8% and shifts atoms by up to 0.04 Å, which is averaged out in the structure that is given.", "Without a U, the gap in r²SCAN of a compound with moments on an open d shell can be several times too narrow.", "The ground state leaves out spin–orbit coupling, which is strong on Rh, and can change or remove the moments, and with them the order and any gap."]}, "run_times": {"this_property": ["PBEsol+U single point, 8 runs (22 atoms, spin-polarised): from 13 s (16 k-points, light settings) to 25 s (32 k-points) on 4 vCPUs (AMD EPYC), summing to 2.3 min.", "PBEsol+U single point (22 atoms, 128 k-points, spin-polarised): 21 s on 16 vCPUs (AMD EPYC).", "PBEsol+U search for the lowest filling of the orbitals, 2 runs (22 atoms, 12 k-points, spin-polarised, light settings): 13 s to 4.2 min each on 4 vCPUs (AMD EPYC).", "PBEsol+U single point, 2 runs (22 atoms, spin-polarised): 17 s (16 k-points, light settings) and 34 s (32 k-points) on 4 vCPUs (AMD EPYC).", "PBEsol+U relaxation, 2 runs (22 atoms, spin-polarised): 17 s (54 k-points, 7 steps) and 26 s (128 k-points, 2 steps) on 16 vCPUs (AMD EPYC).", "PBEsol+U single point with band energies, 2 runs (22 atoms, 128 k-points, spin-polarised): 23 s (bands at 13 k-points) and 35 s (bands at 129 k-points) on 16 vCPUs (AMD EPYC).", "PBEsol+U DFPT Γ-point phonons, permittivity and Born charges with their ground state (22 atoms, 128 k-points, 360-point k-mesh for the field's response in a reduced basis, spin-polarised): 44 min on 32 vCPUs (AMD EPYC).", "Together these used 24 vCPU-hours."]}}